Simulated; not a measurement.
{"formula": "Sr2CdWO6", "space_group": "I4/m", "property": "spin–orbit splittings at the band edges", "method": {"name": "r²SCAN with spin–orbit coupling", "program": "dft", "known_error": "In our tests on 11 semiconductors with no atom heavier than tellurium, r²SCAN's split-off energies were typically 5% under the measured ones (in Carrier and Wei, arXiv:cond-mat/0403409), while its gaps are usually too narrow, and its spin splittings have had only one test against measurement (Sakano et al., arXiv:1205.3005)."}, "notes": ["The bands, and so the gap, were made self-consistent with spin–orbit coupling, with no atom moved.", "The crystal has an inversion, which with time reversal keeps every level twofold, so no band's spins are split.", "Coordinates of k are in the reciprocal axes of the conventional cell.", "The remaining notes are on the crystal's structure and ground state.", "A real form can lie above another if it is made at high pressure or temperature. DFT can also misrank two forms, as r²SCAN puts rutile above anatase, and hcp Co above bcc.", "In a wide-gap oxide of Ti, V, Nb, Ta, Mo or W, the gap in r²SCAN is typically 0 to 15% below the measured edge of absorption, by our tests."], "caution": "The crystal's structure or ground state is in some doubt; see the notes after the results.", "values": {"r²SCAN_gap_without_the_coupling_eV": 3.57, "r²SCAN_gap_with_the_coupling_eV": 3.49, "valence_top_at": "zone-boundary point k = (0.5, 0.5, 0)", "conduction_bottom_at": "zone-boundary point k = (0.5, 0.5, 0)", "valence_spin_splitting_meV": 0, "valence_spin_splitting_coefficient_α_eV_Å": 0, "conduction_spin_splitting_meV": 0, "conduction_spin_splitting_coefficient_α_eV_Å": 0}, "structure": {"cell": {"a": 5.724, "c": 8.325}, "sites": [["Sr", "4d", 0, 0.5, 0.25], ["Cd", "2a", 0, 0, 0], ["W", "2b", 0, 0, 0.5], ["O", "4e", 0, 0, 0.2691], ["O", "8h", 0.2082, 0.3356, 0]], "relaxed_in": "r²SCAN", "starting_structure": "a calculated one from the Materials Project"}, "ground_state": {"method": "r²SCAN", "program": "dft", "energy_above_hull_meV_per_atom": 17, "magnetic_order": "none"}, "notes_on_the_results": {"notes": ["Without the coupling, neither edge is a threefold level that lies clear of the other bands, so no split-off energy is given.", "The remaining notes are on the crystal's structure and ground state.", "The crystal lies 17 meV per atom above another structure of this formula, one from the Materials Project in space group P2_1/c."]}, "run_times": {"this_property": ["r²SCAN+SOC single point with band energies (10 atoms, 4×4×4 k-mesh, with a search for the band edges over many further k-points): 7 s on 16 vCPUs (AMD EPYC)."]}}